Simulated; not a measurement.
{"formula": "Na6WO6", "space_group": "R-3", "property": "phonon spectrum", "method": {"name": "harmonic phonons by finite displacements in r²SCAN", "program": "The DFT code for the forces and phonopy 4.13 for the interpolation, with our own scripts for the force constants and sums", "known_error": "In our tests of r²SCAN on insulators without moments, the highest optical frequency at Γ, without any longitudinal shift, was typically 1.3% from the measured one (91 crystals) and the entropy at 298 K 1.2% (62), with nine in ten within about 6 and 4%, but one soft polar mode was 30% too low."}, "notes": ["The force constants are from frozen waves at 4 distinct wavevectors, on a superlattice that is at least 11 Å across.", "The LO–TO splitting is from Born charges and ε∞ found by perturbation theory with r²SCAN.", "The sums over the modes are given whether or not the crystal survives to each temperature, and leave out anharmonicity and thermal expansion.", "An instability between the calculated wavevectors could be missed, as could a weak one to a uniform strain.", "The Debye temperature is that of a Debye spectrum with the same mean frequency, and can lie far from the usual one, which rests on the sound waves.", "The dispersion's lines are in the reciprocal axes of the conventional cell, and run from Γ up to the wave that doubles the primitive cell. A point with * is interpolated, which is least sure for the lowest branches, and can make a real mode imaginary. At ζ = 0 the longitudinal modes have their shift for that direction.", "Wavevectors q are in the reciprocal axes of the conventional cell. After ≡ comes the shortest equivalent one.", "The values leave out spin–orbit coupling.", "The remaining notes are on the crystal's structure and ground state.", "In a wide-gap oxide of Ti, V, Nb, Ta, Mo or W, the gap in r²SCAN is typically 0 to 15% below the measured edge of absorption, by our tests."], "values": {"has_imaginary_modes": false, "highest_frequency_cm-1": 733, "optical_frequencies_at_gamma_cm-1": [143, 143, 157, 157, 170, 171, 190, 209, 209, 217, 227, 227, 261, 264, 264, 276, 297, 297, 312, 319, 319, 325, 326, 326, 398, 398, 400, 457, 481, 481, 492, 492, 505, 540, 540, 729], "frequencies_at_zone_boundary_cm-1": {"q = (1/2, 0, 1/2)": [54, 69, 114, 127, 134, 146, 164, 169, 172, 192, 201, 205, 206, 237, 238, 239, 257, 275, 280, 284, 289, 294, 316, 327, 329, 330, 358, 393, 401, 454, 458, 476, 488, 490, 504, 534, 565, 631, 730], "q = (0, 1/2, 1) ≡ (1/2, 1/2, 0)": [88, 107, 121, 122, 144, 154, 162, 166, 166, 175, 187, 198, 213, 221, 221, 239, 264, 264, 274, 283, 288, 305, 308, 316, 337, 338, 371, 399, 421, 456, 462, 467, 480, 494, 520, 544, 571, 613, 731], "q = (0, 0, 3/2) ≡ (0, 1, 1/2)": [103, 119, 119, 132, 140, 140, 144, 144, 177, 181, 191, 191, 210, 210, 230, 258, 258, 264, 264, 291, 291, 291, 292, 330, 330, 354, 386, 398, 444, 444, 465, 465, 467, 495, 511, 511, 588, 588, 731]}, "dispersion_cm-1": {"(ζ, 0, 0)": {"ζ = 0": [0, 0, 0, 143, 150, 157, 157, 170, 171, 190, 209, 210, 217, 227, 227, 261, 264, 264, 276, 297, 306, 312, 319, 319, 325, 326, 348, 398, 400, 457, 461, 481, 481, 492, 505, 540, 540, 646, 729], "ζ = 3/4*": [91, 103, 113, 134, 143, 156, 158, 165, 170, 173, 189, 192, 209, 217, 238, 247, 251, 264, 279, 280, 290, 297, 300, 329, 339, 344, 373, 409, 413, 446, 463, 472, 476, 500, 517, 550, 569, 609, 729], "ζ = 3/2": [88, 107, 121, 122, 144, 154, 162, 166, 166, 175, 187, 198, 213, 221, 221, 239, 264, 264, 274, 283, 288, 305, 308, 316, 337, 338, 371, 399, 421, 456, 462, 467, 480, 494, 520, 544, 571, 613, 731]}, "(ζ, ζ, 0)": {"ζ = 0": [0, 0, 0, 143, 150, 157, 157, 170, 171, 190, 209, 210, 217, 227, 227, 261, 264, 264, 276, 297, 306, 312, 319, 319, 325, 326, 348, 398, 400, 457, 461, 481, 481, 492, 505, 540, 540, 646, 729], "ζ = 1/3*": [71, 85, 105, 133, 147, 152, 160, 167, 172, 179, 190, 203, 205, 221, 227, 245, 263, 265, 276, 285, 291, 298, 314, 322, 335, 340, 367, 397, 414, 457, 461, 472, 480, 493, 517, 543, 560, 624, 733], "ζ = 1/2": [88, 107, 121, 122, 144, 154, 162, 166, 166, 175, 187, 198, 213, 221, 221, 239, 264, 264, 274, 283, 288, 305, 308, 316, 337, 338, 371, 399, 421, 456, 462, 467, 480, 494, 520, 544, 571, 613, 731]}, "(0, 0, ζ)": {"ζ = 0": [0, 0, 0, 143, 143, 157, 157, 170, 178, 209, 209, 212, 217, 227, 227, 261, 264, 264, 286, 297, 297, 312, 319, 319, 326, 326, 333, 398, 398, 457, 459, 481, 481, 492, 492, 540, 540, 646, 729], "ζ = 3/4*": [94, 100, 100, 146, 146, 147, 157, 157, 172, 189, 189, 198, 219, 223, 223, 255, 255, 256, 283, 283, 297, 297, 300, 328, 339, 339, 362, 416, 416, 425, 465, 477, 477, 503, 503, 577, 577, 591, 724], "ζ = 3/2": [103, 119, 119, 132, 140, 140, 144, 144, 177, 181, 191, 191, 210, 210, 230, 258, 258, 264, 264, 291, 291, 291, 292, 330, 330, 354, 386, 398, 444, 444, 465, 465, 467, 495, 511, 511, 588, 588, 731]}}, "density_of_states": {"bin_width_cm-1": 40, "percent_of_modes": [0, 3, 5, 10, 12, 9, 10, 11, 8, 4, 4, 9, 7, 3, 2, 2, 0, 0, 3]}, "mean_frequency_cm-1": 312, "mean_frequency_by_element_cm-1": {"Na": 225, "W": 181, "O": 420}, "debye_temperature_of_the_mean_frequency_K": 598, "widest_gap_cm-1": 78, "branch_groups": [{"branches": 38, "range_cm-1": [0, 646], "kinetic_energy_percent": {"Na": 47, "O": 45}}, {"branches": 1, "range_cm-1": [724, 733], "kinetic_energy_percent": {"O": 99}}], "zero_point_energy_meV_per_atom": 57.9, "vibrational_free_energy_meV_per_atom": {"50 K": 58, "100 K": 56, "200 K": 47, "298 K": 29, "600 K": -63, "1000 K": -241}, "vibrational_entropy_J_per_K_mol_atoms": {"50 K": 1.1, "100 K": 4.7, "200 K": 13.5, "298 K": 20.9, "600 K": 36.4, "1000 K": 48.7}, "isochoric_heat_capacity_J_per_K_mol_atoms": {"50 K": 2.6, "100 K": 8.6, "200 K": 16.7, "298 K": 20.3, "600 K": 23.6, "1000 K": 24.4}, "isochoric_specific_heat_at_298_K_J_per_g_K": 0.631, "mean_on_site_force_constant_N_per_m": {"Na": 77, "W": 575, "O": 187}, "rms_displacement_along_one_axis_at_298_K_Å": {"Na": 0.103, "W": 0.067, "O": 0.086}, "rms_displacement_along_one_axis_at_0_K_Å": {"Na": 0.061, "W": 0.029, "O": 0.056}, "rms_displacement_by_axis_at_298_K_Å": {"Na": {"c": 0.105, "perpendicular to c": 0.103}, "W": {"c": 0.072, "perpendicular to c": 0.064}, "O": {"c": 0.091, "perpendicular to c": 0.083}}}, "structure": {"cell": {"a": 8.847, "c": 7.362}, "sites": [["Na", "18f", 0.046, 0.2613, 0.6696], ["W", "3a", 0, 0, 0], ["O", "18f", 0.045, 0.1975, 0.154]], "relaxed_in": "r²SCAN", "starting_structure": "a calculated one, made by putting other elements into a structure from the Materials Project or the Crystallography Open Database and relaxing it with the learned potential PET-OMat"}, "ground_state": {"method": "r²SCAN", "program": "dft", "energy_above_hull_meV_per_atom": 5, "magnetic_order": "none"}, "notes_on_the_results": {"notes": ["The optical frequencies at Γ are without the shift of the longitudinal modes, which takes none above the highest.", "The zone's boundary is listed only where a wave doubles the cell. The softest mode there has 52% of its kinetic energy on W, 26% on Na and 22% on O. Na moves furthest."]}, "run_times": {"this_property": ["r²SCAN single point, 15 runs (13 atoms, 128 k-points): 12 to 36 s each on 4 vCPUs (Intel Xeon), summing to 7.1 min.", "r²SCAN single point, 49 runs (26 atoms): from 10 s to 31 s (both of those: 64 k-points) on 16 vCPUs (Intel Xeon), summing to 15 min.", "r²SCAN DFPT permittivity and Born charges with their ground state (13 atoms, 4×4×4 k-mesh, further k-points of its own for the field's response): 13 s on 16 vCPUs (Intel Xeon).", "phonopy, phonon spectrum and thermal properties from given force constants (13 atoms): 4 s on 4 vCPUs (AMD EPYC).", "phonopy, phonon density of states from given force constants (13 atoms): 3 s on 4 vCPUs (AMD EPYC).", "phonopy, phonon dispersion from given force constants (13 atoms): 2 s on 4 vCPUs (AMD EPYC).", "Together these used 4.6 vCPU-hours."]}}